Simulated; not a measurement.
{"formula": "ZnSO4", "space_group": "Pnma", "property": "point defect", "of": {"defect": "Mg on Zn's site"}, "method": {"name": "HSE06 supercell at one k-point, with the atoms held where r²SCAN left them after a search in PBEsol, and corrected for its size", "program": "VASP 6.6.1, with our DFT code for the band gap and the permittivities, and pydefect 0.10.1 for the correction"}, "notes": ["An electron that might trap itself beside it wasn't sought.", "The remaining notes are on the crystal's structure and ground state.", "The gap in r²SCAN is typically 20 to 30% too narrow, by our tests."], "caution": "Some of these results are doubtful; see the notes after them.", "structure": {"cell": {"a": 8.615, "b": 6.678, "c": 4.763}, "sites": [["Zn", "4a", 0, 0, 0], ["S", "4c", 0.1785, 0.25, 0.4709], ["O", "4c", 0.1261, 0.25, 0.7676], ["O", "4c", 0.353, 0.25, 0.453], ["O", "8d", 0.125, 0.0663, 0.3331]], "relaxed_in": "r²SCAN", "starting_structure": "a measured one from the Crystallography Open Database"}, "values": {"stable_charges": null, "transition_levels": null}, "ground_state": {"method": "r²SCAN", "program": "our DFT code", "energy_above_hull_meV_per_atom": 0, "magnetic_order": "none"}, "notes_on_the_results": {"notes": ["By its imaginary polar vibration the perfect crystal would distort at 0 K, and these numbers are for the undistorted form.", "Charges from +2 to −2 were calculated, in a supercell of 96 atoms whose images lie 10.9 Å apart. There, at one mean-value k-point, away from Γ, VASP relaxed 15 defect structures with PBEsol, and then, with r²SCAN, the best at each charge that the defect held. A relaxation stops, often at its first step in the second functional, once it is predicted to gain under 4 meV more in the first or 8 meV in the second, and that gain is counted. One that runs out of steps may have up to 50 meV left. The size correction (after Kumagai and Oba) uses a static permittivity taken as 9 to 59 by axis. In our DFT code's perturbation theory with r²SCAN a polar vibration is imaginary, at 43i cm⁻¹, so the crystal has no static permittivity of its own, and that vibration is taken as real and very soft.", "VASP then ran HSE06 on two of the defect's structures and on the perfect cell, with the atoms held. Those are the states that were stable in r²SCAN or might become so, and the hybrid hasn't tested any other charge. The valence-band top is the perfect cell's highest level, moved by r²SCAN's step from its k-point to the true top, and the gap of 6.2 eV is HSE06's by our DFT code.", "Its levels in HSE06 aren't settled, since the study in r²SCAN, with self-interaction taken out, traps a hole on it, and the hybrid binds it less than that study does, and by under 0.6 eV if at all, on a structure from that study.", "Counting from the valence-band top, the study from r²SCAN's energies, in the same gap, has (+1/0) at 0.97 eV. That study's energy at a charge of +1 isn't plain r²SCAN's, whose self-interaction tends to spread a carrier. The trapped hole's energy is taken from its orbital, as calculated in the same structure without that carrier. Not all of that study's levels are settled.", "These further numbers aren't settled. By HSE06's own states, at +1 and 0, (+1/0) lies 0.00 eV above the valence-band top.", "Another form of this crystal is 2 meV per atom lower, so this one may be unstable to a distortion that this supercell can't hold."], "on_the_method": {"known_error": "This sort of defect wasn't checked systematically, but donors' levels deeper than 0.1 eV were 0.3 eV from measured ones on average, and anion vacancies' 0.5 eV."}}, "run_times": {"this_property": ["Our DFT code, r²SCAN single point (24 atoms, 36 k-points): 9 s on 4 vCPUs (Intel Xeon 6975P-C).", "Our DFT code, HSE06 single point (24 atoms, 24 k-points): 26 s on 16 vCPUs (AMD EPYC).", "Our DFT code, r²SCAN single point with band energies (24 atoms, 90 k-points, bands at 4 k-points): 14 s on 4 vCPUs (Intel Xeon).", "Our DFT code, r²SCAN DFPT Γ-point phonons, permittivity and Born charges with their ground state (24 atoms, 36 k-points, further k-points of its own for the field's response): 46 s on 16 vCPUs (AMD EPYC).", "pydefect, finite-size charge corrections, 19 runs: 3 to 7 s each on 4 vCPUs (AMD EPYC), summing to 69 s.", "Its runs, timed or not, include those on the perfect crystal, and the semilocal search for the defect's structures."]}}